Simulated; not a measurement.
{"series": "WOCl2*, on the clean faces of conductors", "what_changes": "the face", "about": "These values are gathered from the members' own records, and the series may have further members that aren't given here. A pair of members is compared in the methods that have both. The methods disagree on it if two put it in opposite orders, each by more than any stated margin, and it's otherwise too close to tell if one is within that margin. Signs are counted likewise. A percentage is null where the mean size is within the margin. Agreement between methods doesn't show that they're right.", "quantities": [{"quantity": "the energy of WOCl2(g) → WOCl2*, in eV", "methods_and_checks": ["Plane-wave PAW DFT. rev-vdW-DF2 made the structures and vibrations, from starts that learned potentials proposed, and r²SCAN+rVV10, optB88-vdW and RPBE are single points on those structures. optB88-vdW is close kin to rev-vdW-DF2, so their agreement shows little, and RPBE has no dispersion, so it binds large fragments too weakly. A star marks what is adsorbed. Each fragment is alone in its cell on a clean face, where a film that grows is crowded and rough. Energies are electronic, with no zero-point energy unless they say so. Against 9 binding energies of H, O and small molecules on Ru, Rh and Ir, derived from measurements, the mean absolute error was 0.33 eV (29% of the mean size) in rev-vdW-DF2, 0.49 (43%) in r²SCAN+rVV10, 0.33 (29%) in optB88-vdW and 0.29 (25%) in RPBE. In rev-vdW-DF2, all of them were too strong. RPBE's error is mostly that of NH₃ and two alkanes, which it binds too weakly or not at all. In rev-vdW-DF2, 7 differences between them of over 0.2 eV (0.61 on average) were 25% off, and 100% had the right sign. So rev-vdW-DF2 missed our pass mark (0.2 eV and 25%, with differences under 50% off and 85% right in sign). Trends between faces are barely tested. No measured case had a halogen, a precursor or a large ligand, or was on Mo or a compound. In all 26 whole reactions that were checked against tabulated enthalpies (of metal halides, carbonyls and RuO₄), all four methods put the way from the gaseous precursor to the film too far uphill, by a mean 1.6 to 1.9 eV a molecule (47% to 57% of the mean size). Their spread doesn't show this error, and how it's shared among the steps is unknown."], "members": [{"member": "W(110)", "note": "Each method takes the free molecule at its own lowest spin, with 0 unpaired electrons in rev-vdW-DF2, but 2 in r²SCAN+rVV10 and 2 in RPBE. On the surface they all began from rev-vdW-DF2's spin, so one that favours another may bind it too weakly, by up to several tenths of an eV. In DFT 1 of its 5 starts didn't stay whole, and the lowest of those became WOCl* + Cl*, so this minimum may be a high and short-lived one, whose energy is no guide to how strongly the face binds it.", "rev-vdW-DF2": -5.21, "r²SCAN+rVV10": -5.51, "optB88-vdW": -5.11, "RPBE": -3.77}, {"member": "tetragonal WSi₂(112)", "note": "Each method takes the free molecule at its own lowest spin, with 0 unpaired electrons in rev-vdW-DF2, but 2 in r²SCAN+rVV10 and 2 in RPBE. On the surface they all began from rev-vdW-DF2's spin, so one that favours another may bind it too weakly, by up to several tenths of an eV. In DFT 1 of its 5 starts didn't stay whole, and the lowest of those became WOCl* + Cl*, so this minimum may be a high and short-lived one, whose energy is no guide to how strongly the face binds it.", "rev-vdW-DF2": -4.1, "r²SCAN+rVV10": -4.39, "optB88-vdW": -3.97, "RPBE": -2.61}], "agreement": {"margin": 0.05, "all methods but RPBE": {"on_each_member's_sign": {"agree": 2, "disagree": 0}, "on_each_pair's_order": {"agree": 1, "disagree": 0}}, "all methods": {"on_each_member's_sign": {"agree": 2, "disagree": 0}, "on_each_pair's_order": {"agree": 1, "disagree": 0}}, "r²SCAN+rVV10 against rev-vdW-DF2": {"on_each_member's_sign": {"agree": 2, "disagree": 0}, "on_each_pair's_order": {"agree": 1, "disagree": 0}, "mean_difference": -0.295, "mean_absolute_difference_as_percent_of_the_mean_size": 6.3, "mean_absolute_difference_in_changes_between_members_as_percent_of_their_mean_size": 0.9}, "optB88-vdW against rev-vdW-DF2": {"on_each_member's_sign": {"agree": 2, "disagree": 0}, "on_each_pair's_order": {"agree": 1, "disagree": 0}, "mean_difference": 0.115, "mean_absolute_difference_as_percent_of_the_mean_size": 2.5, "mean_absolute_difference_in_changes_between_members_as_percent_of_their_mean_size": 2.7}, "RPBE against rev-vdW-DF2": {"on_each_member's_sign": {"agree": 2, "disagree": 0}, "on_each_pair's_order": {"agree": 1, "disagree": 0}, "mean_difference": 1.46, "mean_absolute_difference_as_percent_of_the_mean_size": 31.5, "mean_absolute_difference_in_changes_between_members_as_percent_of_their_mean_size": 4.5}}}]}